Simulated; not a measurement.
{"formula": "Pb7SnTe8", "space_group": "Fm-3m", "property": "Mössbauer parameters", "of": {"nucleus": "119Sn"}, "method": {"name": "r²SCAN+rVV10", "program": "dft", "known_error": "In our tests its isomer shifts missed 27 measured ones by 0.12 mm/s on average, and its splittings were typically a quarter off, and too large for tin(II)."}, "notes": ["The parameters are for atoms at rest. Velocities are for the γ ray of 23.87 keV.", "The isomer shift is against CaSnO₃ or SnO₂, from the density at the nucleus by a straight line that is fitted to the measured shifts of 27 sites. How well it ranks similar crystals hasn't been tested.", "The values leave out spin–orbit coupling.", "The remaining notes are on the crystal's structure and ground state.", "Without spin–orbit coupling, the gap in r²SCAN+rVV10 of a compound of Pb, Bi or Po can be far wider than the real one, as it is in PbTe and Bi₂Te₃.", "With spin–orbit coupling a gap in r²SCAN+rVV10 is usually too narrow, so it needn't be nearer the real one than the gap without."], "values": {"sites": {"Sn": {"isomer_shift_mm_per_s": 3.61, "quadrupole_splitting_mm_per_s": 0}}}, "structure": {"cell": {"a": 12.943}, "sites": [["Pb", "4a", 0, 0, 0], ["Pb", "24d", 0, 0.25, 0.25], ["Sn", "4b", 0.5, 0.5, 0.5], ["Te", "8c", 0.25, 0.25, 0.25], ["Te", "24e", 0.2527, 0, 0]], "relaxed_in": "r²SCAN+rVV10", "starting_structure": "an ordered model of a disordered alloy, made by putting other elements into a structure from the Materials Project or the Crystallography Open Database and relaxing it with the learned potential PET-OMat"}, "ground_state": {"method": "r²SCAN+rVV10", "program": "dft", "energy_above_hull_meV_per_atom": 2, "magnetic_order": "none"}, "notes_on_the_results": {"notes": ["By Löwdin's projections, Sn's valence shell holds 1.90 s and 1.88 p electrons. These counts move charge from anions to cations, so they compare only between sites with like neighbours, and to about 0.03 electron. In a few test crystals an s electron was worth about +3.6 mm/s of shift, and a p electron −0.4."]}, "run_times": {"this_property": ["r²SCAN+rVV10 single point with electric field gradients (16 atoms, 4×4×4 k-mesh): 12 s on 4 vCPUs (AMD EPYC).", "r²SCAN+rVV10 single point (16 atoms, 4×4×4 k-mesh): 17 s on 4 vCPUs (AMD EPYC).", "Together these used 1.9 vCPU-minutes."]}}